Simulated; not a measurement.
{"property": "core-level binding energies and their shifts (XPS)", "surface": "GaN(0001), with OH on three in four of the top Ga atoms and H₂O on the rest", "species": "What this step leaves on the surface.", "step": "First ligand exchange, on GaN(0001), with OH on three in four of the top Ga atoms and H₂O on the rest: ZnEt₂ binds at O–H and loses Et as C₂H₆", "equation": "O–H* + ZnEt₂ → O–ZnEt* + C₂H₆", "notation": "A star marks what is bound to the surface. Et is ethyl.", "molecules": ["ZnEt₂, diethylzinc (DEZ)", "C₂H₆, ethane"], "structure_from": "r²SCAN+rVV10 in our DFT code relaxed it, after a search with a learned potential. In that functional the step's energy is -2.45 eV, where a negative one is downhill. That doesn't show that the step occurs, and the product may have lower forms.", "series": ["Core levels after a step on several surfaces: ZnEt₂ binds at X–H and loses Et as C₂H₆, changing the surface"], "slab": "The slab was cut from the bulk crystal, with 4 bilayers, and H on three in four of the back's N atoms, which fills its bands. The lowest 2 bilayers and those H are held. The top's arrangement is the lowest in DFT of several that annealing with the learned potential PET-MAD-S proposed. Here its cell has 48 N, 48 Ga, 12 O, 28 H, Zn and 2 C in all, on 1.05 nm², which makes 0.95 of the added species per nm². The slab is undoped, so the field of the crystal's spontaneous polarisation isn't screened by carriers. The clean face is metastable, as a rearranged form of a slab of 132 atoms lies about 0.3 eV lower in r²SCAN+rVV10.", "definition": "A binding energy is the energy that takes one electron out of that atom's core shell, with the other electrons relaxed and the nuclei held, as in the main line of an X-ray photoelectron spectrum (XPS). It counts from the clean face's vacuum level, with the substrate's own lines held where they are on the clean face, as spectra are aligned in practice. A measured spectrum counts from the sample's Fermi level, and so lies several eV lower, so it's the distances between the lines here, the substrate's included, that compare with one. A shift is this line less the other, so that a positive one is a higher binding energy. Its initial-state part is the change in the depth of the shell's Kohn–Sham level without a hole, and its final-state part is the rest, which is negative where the hole is better screened. Satellites, multiplets and vibrations are left out.", "method": "Plane-wave PAW DFT in VASP 6.6.1, in r²SCAN, HSE06 and PBEsol, all on that one structure, with a cutoff of 450 eV, real-space projectors, Gaussian smearing of 0.05 eV, a shifted 2×2 mesh, and the Coulomb kernel cut off across the vacuum. The PAW files are N_GW, Ga_d, O, H, Zn and C. Each energy is the difference of two self-consistent total energies, with and without the hole (ΔSCF). The hole is spherical and has no spin, and the rest of the core is frozen. The runs have no spin. The electron leaves the slab. Our own classical correction turns the thin slab, with a hole in every cell, into a thick solid with one hole. It treats the hole as a charge in a layered dielectric (after Komsa and Pasquarello, Phys. Rev. Lett. 110, 095505, 2013), whose permittivity is the slab's own answer to a field in r²SCAN. With a hole the bands' fillings are held, with few or no empty bands, so VASP's warnings of too few bands and of their order are expected. The energy is minimised until a step gains under 3 meV, or for at most 16 steps (twice, if those still gain over 30), in PBEsol from the ground state's orbitals, and then in each other functional from the last one's. That aims at the state which grows out of the ground state, though where the hole pulls an empty level down, electrons can drift into it. HSE06 took one point of that mesh, plus r²SCAN's change from there to the whole mesh. Charges are Bader's, from critic2, and count the hole's own. They're only a rough guide to a shift, since a hole makes its atom's basin swell, and the border between two atoms of one element moves easily. So a species' gain of Bader electrons overstates what the hole draws from the slab, most of all where its atom is bonded to the surface. A bond here is a distance within about 0.4 Å of the sum of two covalent radii.", "scale": "The calculation gives only differences, so each functional is made to match one measured line of each element, which no shift depends on: Zn 2p3/2 at 1021.8 eV from the Fermi level in zinc (as given by the X-Ray Data Booklet), with HSE06 made to match r²SCAN on ZnMe2 gas instead; C 1s at 290.84 eV in CH4 gas (as given by Wang and Chong, 2025); O 1s at 539.9 eV in H2O gas (as given by Ozaki et al., 2016); Ga 2p3/2 at 1116.4 eV from the Fermi level in gallium (as given by the X-Ray Data Booklet), with HSE06 made to match r²SCAN on GaMe3 gas instead; N 1s at 405.52 eV in NH3 gas (as given by Jana and Herbert, 2023). ", "known_errors": "Our lab check was on OH, water and small molecules on oxides, half of them on TiO₂. r²SCAN missed 14 measured shifts between two lines of one element in one sample by 0.30 eV on average, or 11% of their mean size (HSE06 by 0.31 eV and PBEsol by 0.29 eV), and by 1.1 at most, and had the right sign in 14 of the 14 of 0.2 eV or more. It missed 4 distances between lines of unlike elements by 0.34 eV on average, or 0.16% (HSE06 by 0.26 eV and PBEsol by 0.53 eV), and by 0.5 at most. That met our own marks. It had no case like this one, with such a species on this sort of substrate, so these values' errors may be larger. The scale of Zn and Ga is set in a metallic crystal, and carries over to other materials less well. On such scales r²SCAN's binding energies of gases were off from measurements by -0.1 to +0.1 eV for Sn, -1.2 to -0.3 eV for Ti, -1.1 to -0.3 eV for Cr, +0.3 to +0.4 eV for Fe and +0.2 to +0.9 eV for Co (at most 0.3%), and no other element was tested. A distance between such a line and another element's has that error too, and shifts between like compounds should be surer. On the molecules by which we chose the PAW files, r²SCAN's shifts differed on average from those of all-electron PySCF, whose whole core relaxes, by 0.14 eV for Zn (6%; 3 molecules; 0.29 eV in the final-state part alone), 0.05 eV for C (1%; 10 molecules; 0.03 eV in the final-state part alone), 0.03 eV for O (2%; 8 molecules; 0.05 eV in the final-state part alone), 0.04 eV for Ga (2%; 4 molecules; 0.29 eV in the final-state part alone) and 0.04 eV for N (1%; 8 molecules; 0.02 eV in the final-state part alone). In tests on a few insulators and semiconductors, a line moved by 0.03 eV on average and 0.16 at most with the holes twice as far apart, at the same coverage (21 holes, in PBEsol); by 0.03 eV on average and 0.10 at most with a thicker slab (9 holes, in PBEsol); by 0.01 eV on average and 0.08 at most with a finer k-mesh (15 holes, in PBEsol); by 0.03 eV on average and 0.13 at most with a cutoff of 600 eV and exact projectors (9 holes, in r²SCAN). Between our thin slabs of one compound, the distance of the substrate's own lines from each other varies by up to about 0.4 eV (0.7 in SrTiO₃). No shift of a surface species from a free molecule was checked against measurements, and such a one also has the error of the face's vacuum level. The lines are for this coverage, and include the field of the species in the other cells. In three PBEsol tests outside metals, a quarter of the coverage moved a line by 0.14 to 0.37 eV, or 14 to 27% of the species' change to the vacuum level. A line also depends on its structure: bonds 0.02 Å shorter moved one molecule's Hf 4f by 0.22 eV.", "doubts_on_the_structure": ["Each line's atom is described by its bonds in the structure that was used."], "substrate": {"about": "Its own lines are of a hole on one atom near the clean slab's middle, which is only 6 Å under its outermost atoms, moved by their initial-state shifts to the mean of that element's atoms there.", "doubt": "This polar slab has a field of its own, which tilted the inner levels by about 0.12 eV a bilayer in a PBEsol test of one ending. That lowers the top's lines against the substrate's own by roughly 0.2 eV, which isn't taken out, and can be most of a shift.", "binding_energy_eV": {"Ga 2p3/2": {"r²SCAN": 1122.23, "HSE06": 1122.35, "PBEsol": 1122.02}, "N 1s": {"r²SCAN": 402.21, "HSE06": 402.36, "PBEsol": 402.37}}, "standard_deviation_of_those_atoms'_levels_in_r²SCAN_eV": {"Ga": 0.08, "N": 0.02}, "electronic_permittivity_in_the_slab's_middle_in_r²SCAN": 5.5, "change_of_the_vacuum_level_from_the_clean_face's_in_r²SCAN_eV": 0.29}, "lines": [{"line": "Zn 2p3/2", "atom": "Zn1", "which_is": "Zn in C2H5Zn, bonded to C, and to 3 O of the surface", "atoms_like_it_with_itself": 1, "bond_lengths_ang": {"C": [1.95], "surface O": [2.02, 2.05, 2.1]}, "height_over_the_clean_face's_outermost_heavy_atom_ang": 1.1, "binding_energy_eV": {"r²SCAN": 1025.95, "HSE06": 1026.02, "PBEsol": 1025.87}, "shifts": [{"from": "free ZnEt2's Zn bonded to 2 C", "eV": {"r²SCAN": -2.47, "HSE06": -2.39, "PBEsol": -2.49}, "initial-state_part_in_r²SCAN_eV": -1.63, "final-state_part_in_r²SCAN_eV": -0.84}], "in_r²SCAN": {"bader_charge_without_and_with_the_hole_e": [1.09, 1.67], "species'_gain_of_bader_electrons_with_the_hole": 0.21, "correction_for_the_hole's_images_already_included_eV": 3.55}}, {"line": "C 1s", "atom": "C2", "which_is": "C in C2H5Zn, bonded to 2 H, C and Zn", "atoms_like_it_with_itself": 1, "bond_lengths_ang": {"H": [1.09, 1.09], "C": [1.53], "Zn": [1.95]}, "height_over_the_clean_face's_outermost_heavy_atom_ang": 3.0, "binding_energy_eV": {"r²SCAN": 287.99, "HSE06": 287.99, "PBEsol": 288.14}, "shifts": [{"from": "free ZnEt2's C bonded to 2 H, C and Zn", "eV": {"r²SCAN": -1.47, "HSE06": -1.47, "PBEsol": -1.47}, "initial-state_part_in_r²SCAN_eV": -0.49, "final-state_part_in_r²SCAN_eV": -0.98}], "in_r²SCAN": {"bader_charge_without_and_with_the_hole_e": [-0.25, -1.12], "species'_gain_of_bader_electrons_with_the_hole": 0.15, "correction_for_the_hole's_images_already_included_eV": 3.87}}, {"line": "C 1s", "atom": "C3", "which_is": "C in C2H5Zn, bonded to 3 H and C", "atoms_like_it_with_itself": 1, "bond_lengths_ang": {"H": [1.09, 1.09, 1.1], "C": [1.53]}, "height_over_the_clean_face's_outermost_heavy_atom_ang": 3.4, "binding_energy_eV": {"r²SCAN": 289.08, "HSE06": 289.09, "PBEsol": 289.1}, "shifts": [{"from": "free ZnEt2's C bonded to 3 H and C", "eV": {"r²SCAN": -1.29, "HSE06": -1.28, "PBEsol": -1.31}, "initial-state_part_in_r²SCAN_eV": -0.38, "final-state_part_in_r²SCAN_eV": -0.91}], "in_r²SCAN": {"bader_charge_without_and_with_the_hole_e": [0.04, -1.08], "species'_gain_of_bader_electrons_with_the_hole": 0.1, "correction_for_the_hole's_images_already_included_eV": 3.97}}, {"line": "O 1s", "atom": "O4", "which_is": "surface O bonded to H and Ga, and to Zn of the species", "atoms_like_it_with_itself": 3, "bond_lengths_ang": {"H": [0.98], "Ga": [1.86], "species Zn": [2.1]}, "hydrogen_bonds": ["donated to O, 1.92 Å from the H"], "height_over_the_clean_face's_outermost_heavy_atom_ang": 0.0, "binding_energy_eV": {"r²SCAN": 536.29, "HSE06": 536.29, "PBEsol": 536.25}, "in_r²SCAN": {"bader_charge_without_and_with_the_hole_e": [-1.31, -0.83], "range_of_the_like_atoms'_initial-state_shifts_from_this_one_eV": [-0.06, 0.19], "correction_for_the_hole's_images_already_included_eV": 3.27}}, {"line": "O 1s", "atom": "O5", "which_is": "surface O bonded to 2 H and Ga", "atoms_like_it_with_itself": 2, "bond_lengths_ang": {"H": [1.0, 1.03], "Ga": [1.94]}, "hydrogen_bonds": ["donated to O, 1.73 Å from the H", "donated to O, 1.56 Å from the H"], "height_over_the_clean_face's_outermost_heavy_atom_ang": 0.0, "binding_energy_eV": {"r²SCAN": 538.2, "HSE06": 538.25, "PBEsol": 538.05}, "in_r²SCAN": {"bader_charge_without_and_with_the_hole_e": [-1.34, -0.84], "range_of_the_like_atoms'_initial-state_shifts_from_this_one_eV": [0.0, 0.08], "correction_for_the_hole's_images_already_included_eV": 3.22}}, {"line": "O 1s", "atom": "O6", "which_is": "surface O bonded to H and Ga", "atoms_like_it_with_itself": 2, "bond_lengths_ang": {"H": [0.97], "Ga": [1.85]}, "hydrogen_bonds": ["donated to O, 2.28 Å from the H", "accepted from O, 1.56 Å from the H"], "height_over_the_clean_face's_outermost_heavy_atom_ang": -0.1, "binding_energy_eV": {"r²SCAN": 536.44, "HSE06": 536.44, "PBEsol": 536.41}, "in_r²SCAN": {"bader_charge_without_and_with_the_hole_e": [-1.27, -0.88], "range_of_the_like_atoms'_initial-state_shifts_from_this_one_eV": [0.0, 0.15], "correction_for_the_hole's_images_already_included_eV": 3.23}}], "agreement_of_the_functionals": {"shifts_whose_sign_they_agree_on": 3, "shifts_whose_sign_they_disagree_on": 0, "their_mean_span": "0.04 eV, or 3% of the shifts' mean size"}, "clean_face's_top_atoms'_binding_energies_in_r²SCAN_eV": ["O bonded to 2 H and Ga, 0.0 Å deep: 538.25", "O bonded to H and Ga, 0.0 Å deep: 536.27"], "structure": {"about": "In Å, with z along the outward normal. The atoms with lines are numbered, and the rest of the species and the slab's nearest atoms follow.", "cell_ang": [[11.006, 0.0, 0.0], [-5.503, 9.531, 0.0], [0.0, 0.0, 26.0]], "atoms": ["Zn1 0.00 0.00 0.00", "C2 0.14 -0.22 1.93", "C3 1.01 -1.44 2.29", "O4 1.10 1.41 -1.10", "O5 1.12 7.71 -1.10", "O6 3.38 6.53 -1.13", "H 2.02 -1.35 1.89", "H 1.10 -1.58 3.37", "H 0.59 -2.36 1.88", "H -0.85 -0.33 2.37", "H 0.57 0.68 2.38", "H 3.62 5.71 -0.68", "H 2.02 1.15 -0.90", "H 0.30 7.19 -0.86", "H 1.98 7.16 -0.93", "Ga 3.78 6.44 -2.94", "Ga 1.04 1.64 -2.95", "Ga 1.04 8.01 -3.01", "O -1.64 0.33 -1.13", "O 0.86 -1.49 -1.11", "H 0.84 -2.40 -0.77", "O -1.35 6.71 -1.12", "H 1.81 4.00 -0.90", "H -2.52 0.58 -0.79", "H 0.14 4.04 -0.93", "O 3.76 0.36 -1.10", "N 2.88 8.04 -3.58", "H -1.51 2.64 -0.65", "H 3.69 2.71 -0.60", "N 0.12 6.41 -3.60", "N 0.11 0.07 -3.60", "N 2.87 4.85 -3.61", "H 6.01 1.12 -0.68", "O 3.42 3.48 -1.12", "N 2.88 1.67 -3.59"]}, "run_times": ["the ground state of a slab in VASP, in PBEsol and then r²SCAN, with its answer to a field (139 atoms): 2,225 s on 16 vCPUs (AMD EPYC).", "the ground state of a slab in VASP, in PBEsol and then r²SCAN and then HSE06 (139 atoms): 2,742 s on 16 vCPUs (Intel Xeon).", "a core hole of a slab in VASP, in PBEsol and then r²SCAN, 6 runs (139 atoms): 680 to 967 s each on 16 vCPUs (AMD EPYC, Intel Xeon).", "a core hole of a slab in VASP, in PBEsol and then r²SCAN and then HSE06, 6 runs (139 atoms): 2,552 to 6,363 s each on 16 vCPUs (AMD EPYC, Intel Xeon)."]}